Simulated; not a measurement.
{"formula": "CaZnOS", "space_group": "P6_3mc", "property": "dielectric response", "method": {"name": "r²SCAN perturbation theory, at 0 K", "program": "dft", "known_error": "In our tests against measurements, in r²SCAN, electronic permittivities of main-group and closed-shell compounds were typically 4% too high (65 crystals), and static ones under 20 were 4% off (85, mostly measured at room temperature)."}, "notes": ["The indices and the reflectance, at normal incidence, hold well below the gap and above the vibrations, and the polarisability is by Clausius and Mossotti's relation. A single permittivity is a mean over directions, and the single index and the reflectance follow from the mean electronic permittivity. The principal indices are listed lowest first, and the birefringence is their spread.", "Tensors have x along a and y in the plane of a and b, and a Born tensor is that of the atom at its site's listed position, with a row for each direction of the field.", "The listed frequencies are harmonic, at Γ and transverse, with each degenerate set given once. Stability away from Γ wasn't calculated.", "The static permittivity is for a cell that keeps its shape, so it leaves out any part from a piezoelectric strain.", "The remaining notes are on the crystal's structure and ground state.", "The gap in r²SCAN is typically 20 to 30% too narrow, by our tests."], "caution": "Some of these results are doubtful; see the notes after them.", "values": {"static_permittivity": 10.3, "electronic_permittivity": 4.44, "ionic_permittivity": 5.85, "refractive_index": 2.11, "principal_refractive_indices": [2.009, 2.155, 2.155], "birefringence": 0.146, "reflectance_below_the_gap": 0.127, "electronic_polarisability_Å3_per_formula_unit": 8.8, "static_permittivity_tensor": [[10.3, 0, 0], [0, 10.3, 0], [0, 0, 10.3]], "electronic_permittivity_tensor": [[4.64, 0, 0], [0, 4.64, 0], [0, 0, 4.03]], "born_charges_e": [{"site": "Ca", "mean": 2.47, "tensor": [[2.43, 0, 0], [0, 2.43, 0], [0, 0, 2.53]]}, {"site": "Zn", "mean": 1.94, "tensor": [[2.04, 0, 0], [0, 2.04, 0], [0, 0, 1.74]]}, {"site": "O", "mean": -2.31, "tensor": [[-2.13, 0, 0], [0, -2.13, 0], [0, 0, -2.67]]}, {"site": "S", "mean": -2.09, "tensor": [[-2.34, 0, 0], [0, -2.34, 0], [0, 0, -1.6]]}], "infrared_active_frequencies_cm-1": [117, 196, 244, 264, 364, 539], "permittivity_that_each_adds": [0.03, 1.7, 2.42, 0.04, 1.3, 0.36], "other_optical_frequencies_cm-1": [71, 97, 127, 195, 244, 299, 365, 620], "highest_polar_longitudinal_frequency_cm-1": 619}, "structure": {"cell": {"a": 3.75, "c": 11.333}, "sites": [["Ca", "2b", "1/3", "2/3", 0], ["Zn", "2a", 0, 0, 0.229], ["O", "2a", 0, 0, 0.0616], ["S", "2b", "1/3", "2/3", 0.3107]], "relaxed_in": "r²SCAN", "starting_structure": "a calculated one from the Materials Project"}, "ground_state": {"method": "r²SCAN", "program": "dft", "energy_above_hull_meV_per_atom": 5, "magnetic_order": "none"}, "notes_on_the_results": {"notes": ["The k-mesh may be coarse for the vibrations. It wasn't refined further, since a small error in their forces would change the static permittivity by under 4%.", "Of the 5.85 that the ions add to the mean permittivity, 2.42 comes from the vibration at 244 cm⁻¹ (kinetic energy 73% S and 25% Zn), 1.70 from that at 196 cm⁻¹ (61% Ca and 36% S) and 1.30 from that at 364 cm⁻¹ (76% O and 23% Ca). The polar vibrations' mean frequency, weighted by what each adds and taken over inverse squares, is 245 cm⁻¹.", "The lowest optical vibration's kinetic energy is 67% Zn and 23% S, and the highest one's 86% O and 10% Zn."]}, "run_times": {"this_property": ["r²SCAN DFPT Γ-point phonons, permittivity and Born charges with their ground state (8 atoms, 72 k-points, 72-point k-mesh for the density and further k-points of its own for the field's response): 42 s on 4 vCPUs (AMD EPYC)."]}}